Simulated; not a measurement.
{"what": "Modifying a surface, as before an etch: added HF, on 4H-SiC(000-1), with one H on each top C atom", "coverage": "1 HF molecule in the cell, which is 1.0 per nm², or 1/12 for each (1×1) cell of the unreconstructed face", "series": "The coverage changes, through 1, 2, 3, 4 and 6 in the cell.", "method": "Plane-wave PAW DFT in our DFT code, with a smooth cutoff centred on 570 eV, a Γ-centred 3×3 mesh, a dipole correction, and Gaussian smearing of 0.02 eV, extrapolated to zero. Slabs and gases were relaxed in r²SCAN+rVV10. RPBE, rev-vdW-DF2 and HSE06 are single points on the r²SCAN+rVV10 structures and lattice, and of those only rev-vdW-DF2 has dispersion. The cell keeps the untreated lattice, so a modified layer can be strained. Energies have no zero-point, thermal or spin–orbit terms, and none is a barrier. Each slab's energy had a search for lower electronic states, spin-polarised ones included (a lighter one in HSE06). Each gas is the lowest of a few shapes, in each functional's own lowest spin, which needn't be the measured ground state.", "starting_surface": "C₄₈H₂₄Si₄₈, over 98.3 Å². The slab was cut from the bulk crystal, with 4 bilayers and an H-capped back. The lowest bilayer and its H are held. It ends on a hexagonally stacked bilayer, which is one of this polytype's two sorts of terrace.", "search": "Basin hopping with short anneals, on the learned potentials PET-MAD-XS and PET-MAD-S (1.6), which have no spin, tried 4,373 structures, with the added atoms on the surface, in its bonds and beneath it. The lowest structures with other added elements were also tried here, first on a learned potential. The surface's own atoms could move, but none was added or lost. A structure didn't count if a molecule had come off (but for a hydride that hydrogen bonds hold), if two like added atoms had bonded, if one lay among the held atoms, or if it stood over 6 Å above the starting top. DFT calculated 1 of them and relaxed 1, with PET-MAD-S choosing the optimiser's steps. The lowest in this cell needn't be the real surface's form, nor one that it can reach.", "known_errors": "This kind's check against measurements passed for structures, and missed for energies and levels. In r²SCAN+rVV10, 25 bond lengths of adatoms on metals, Si and Ge were off by a mean 1.3% (0.03 Å), and the commonest site was right in all 30 layers, though for I on Ni(100) the lowest structure was a rebuilt one, and not the measured overlayer. It overbound H, O, Cl and I on metals by a mean 12% of the bond to the free atom (0.41 eV in 14 cases, against a mark of 8%), and by 28% in the four with a halogen. On those 14, rev-vdW-DF2 erred by 12% and RPBE by 5%. They take the lowest calculated coverage, which can be below the measured one. In r²SCAN+rVV10, eight changes of a work function, ionisation energy or electron affinity were off by a mean 38% (0.51 eV, against a mark of 25%), and 11 of 12 measured signs were right. The largest error was 87% (2.6 eV), for O on diamond, where the search found a rebuilt layer that the real surface needn't have. No binding energy was checked on a semiconductor. Against nine measured enthalpies of reactions among main-group gases, the bare electronic energies were off by a mean 2% (0.16 eV) in r²SCAN+rVV10, 8% in RPBE, 5% in rev-vdW-DF2 and 2% in HSE06. Against four of tungsten's fluorides, which also lack spin–orbit coupling, r²SCAN+rVV10 overbound by a mean 7% (0.9 eV). Removal energies haven't been checked against measurements, and aren't etch rates. They can jump by several eV between coverages, with how well the hole heals. Of about 1,600 whose remaining atoms another calculation also reached, a fifth were over 10% lower with the rest in its lowest known form. RPBE's removal energies can be far below the others'. In one test each on Si, TiN and HfO₂, relaxing the slabs in RPBE at its own volume raised them by 1, 5 and 19% (up to 0.65 eV), which closed under a fifth of that difference. A second search, twice as hard and from another seed, ended over 0.05 eV a cell above or below the first in 3 of 78 plain overlayers, and in 33 of 76 rebuilt layers. Those 33 differed by a median 3% of the mean reaction energy (0.04 eV), and four by over 10%. On the same structures and one k-point, VASP differed from our DFT code by a mean 0.7% in both 173 reaction energies (0.01 eV) and 100 removal energies (0.03 eV). Lower structures can still have been missed. A rebuilt layer's shift of levels depends on the structure that its search ended in, which all the methods share. In 76 such layers a second search moved it by a mean 22% (0.24 eV) in r²SCAN+rVV10, and by up to 2 eV, with a change of sign. It moved 78 plain overlayers' shifts by a mean 4%, and seven of those by 0.05 to 0.5 eV.", "lowest_structure_in_r²SCAN+rVV10": "Back bonds broken in the cell: 1. Added atoms that lie beneath a neighbour: 0. Still whole: 0 of the 1 HF.", "reaction_energies_eV (negative is downhill)": [{"reaction": "HF(g) → HF(surface, split or whole)", "mean_from_the_starting_surface": {"r²SCAN+rVV10": -0.95, "RPBE": -0.54, "rev-vdW-DF2": -0.82, "HSE06": -0.67}, "methods_on_its_sign": "they agree"}], "taking_off_an_atom": {"about": "The energy to take one atom of the surface into the gas, alone or with ligands from within 5 Å. PET-MAD-S ranked up to 12 unlike atoms that have enough within that reach, mostly with only their own and the nearest others, and DFT relaxed what the easiest of those left behind. That had no further search, so each value is an upper bound on its reaction's energy in this cell. A lone atom was taken from a modified site. Bonds and moves are net changes, since a like atom can drop into the hole. Only these products were tried.", "from_this_surface": [{"leaves_as": "SiF(g)", "its_unpaired_electrons_in_r²SCAN+rVV10": 1, "energy_eV": {"r²SCAN+rVV10": 9.1, "RPBE": 8.19, "rev-vdW-DF2": 8.93, "HSE06": 9.06}, "methods_on_the_sign": "they agree", "bonds_cut": {"C–Si": 3}, "its_ligands": "It had 1 of its 1 ligand already.", "atoms_tried": 2, "largest_move_of_the_rest_Å": 0.92, "with_the_rest_in_its_lowest_known_form": {"about": "Another calculation reached a lower structure of the remaining atoms, by taking SiH off the surface with added H (2 in the cell). Getting there from this one may take several hops, which weren't calculated.", "energy_eV": {"r²SCAN+rVV10": 8.96, "RPBE": 8.04, "rev-vdW-DF2": 8.74, "HSE06": 8.92}}}], "from_the_starting_surface": [{"leaves_as": "Si(g)", "its_unpaired_electrons_in_r²SCAN+rVV10": 2, "energy_eV": {"r²SCAN+rVV10": 12.43, "RPBE": 11.65, "rev-vdW-DF2": 12.36, "HSE06": 12.65}, "methods_on_the_sign": "they agree", "bonds_cut": {"C–Si": 4}, "atoms_tried": 1, "largest_move_of_the_rest_Å": 0.59, "with_the_rest_in_its_lowest_known_form": {"about": "Another calculation reached a lower structure of the remaining atoms, by taking SiH₄ off the surface with added H (4 in the cell). Getting there from this one may take several hops, which weren't calculated.", "energy_eV": {"r²SCAN+rVV10": 11.87, "RPBE": 10.19, "rev-vdW-DF2": 10.94, "HSE06": 11.71}}}]}, "the_modified_layer": {"about": "All in r²SCAN+rVV10, as means over each group. For the surface's own atoms, two numbers are the values before and after the modification. Bonds are judged by distance. A back bond joins two of the starting surface's atoms, other than H and terminal groups, and counts as broken once it's 25% longer or another atom has gone into it. ICOHP (more negative for a stronger covalent bond, and not a bond energy) and the bond order ICOBI come from our DFT code's own, still provisional projection, and compare only between bonds of the same elements. Bader's charges are left out where their basins are in doubt. Löwdin's depend on the projection, and show only trends.", "added_atoms": [{"atoms": "1 F, bonded to 1 Si", "height_over_those_Å": 1.63, "Bader_charge_e": -0.89, "Löwdin_charge_e": -0.51, "F–Si": {"length_Å": 1.626, "ICOHP_eV": -8.29, "ICOBI": 0.62}}, {"atoms": "1 H, bonded to 1 C", "height_over_those_Å": 1.09, "Bader_charge_e": -0.05, "Löwdin_charge_e": 0.15, "H–C": {"length_Å": 1.087, "ICOHP_eV": -9.03, "ICOBI": 0.87}}], "lowest_and_highest_added_atom_over_the_starting_top_Å": [-2.64, 1.1], "mean_distance_to_the_nearest_like_added_atom_Å": {"H": 10.65, "F": 10.65}, "the_surface's_atoms": [{"atoms": "1 C, bonded to 1 H of the added atoms", "rise_Å": -0.13, "Bader_charge_e": [-2.89, -2.15], "change_of_Löwdin_charge_e": 0.1, "back_bonds_an_atom": {"before": 4.0, "kept": 3.0, "broken": 1.0}, "kept_back_bonds": {"to": "Si", "length_Å": [1.884, 1.866], "ICOHP_eV": [-7.2, -7.36], "ICOBI": [0.824, 0.831]}}, {"atoms": "1 Si, bonded to 1 F of the added atoms", "rise_Å": 1.18, "Bader_charge_e": [2.91, 3.01], "change_of_Löwdin_charge_e": 0.27, "back_bonds_an_atom": {"before": 4.0, "kept": 3.0, "broken": 1.0}, "kept_back_bonds": {"to": "C", "length_Å": [1.873, 1.881], "ICOHP_eV": [-7.27, -7.41], "ICOBI": [0.843, 0.839]}}], "broken_back_bonds_in_the_cell": 1}, "levels_eV": {"about": "The edges are the highest filled and lowest empty levels on the mesh, from the vacuum over the top face. The whole slab's are often states of its untreated back, so the upper half's take only levels with a third or more of their weight above about the starting slab's middle, and can jump by 1 eV or more as a level crosses that share. They are a thin slab's, which may be surface states, and aren't the bulk's ionisation energy or electron affinity.", "edges": {"r²SCAN+rVV10": {"before": {"whole_slab": [-4.09, -1.16], "upper_half": [-4.09, -1.16]}, "after": {"whole_slab": [-4.63, -1.7], "upper_half": [-4.63, -1.7]}}, "HSE06": {"before": {"whole_slab": [-4.46, -0.96], "upper_half": [-4.46, -0.96]}, "after": {"whole_slab": [-5.01, -1.52], "upper_half": [-5.01, -1.52]}}}, "rise_of_the_vacuum_level_over_the_held_atoms'_potential": {"r²SCAN+rVV10": 0.52, "RPBE": 0.51, "rev-vdW-DF2": 0.51, "HSE06": 0.54}}, "other_structures": {"others_that_r²SCAN+rVV10_relaxed_to_within_0.01_to_0.2_eV_a_cell": 0}, "structure": {"about": "Relaxed in r²SCAN+rVV10, in Cartesian Å, and without its 60 deepest atoms.", "cell": [[10.652, 0.0, 0.0], [-5.326, 9.225, 0.0], [0.0, 0.0, 30.0]], "added": ["F 7.10 0.00 13.84", "H 1.78 9.22 10.10"], "others": ["H 4.84 0.00 12.83", "H 2.91 7.26 12.83", "H 8.23 1.96 12.83", "H 0.00 6.15 12.75", "H 0.00 0.00 12.75", "H 5.32 3.08 12.75", "H -2.66 4.62 12.74", "H -2.67 7.68 12.74", "H 2.66 1.54 12.74", "H 2.66 4.61 12.74", "H 5.33 6.15 12.74", "H 0.00 3.08 12.74", "Si 7.10 0.00 12.22", "C 5.26 0.00 11.81", "C 8.02 1.59 11.81", "C 2.69 7.63 11.81", "C 0.00 6.15 11.64", "C 0.00 0.00 11.64", "C 5.32 3.08 11.64", "C -2.66 7.69 11.64", "C 7.99 4.61 11.64", "C 0.00 3.07 11.64", "C 2.67 1.54 11.64", "C 2.66 4.61 11.64", "C 5.32 6.15 11.64", "Si -0.87 7.69 11.06", "Si 1.77 6.16 11.06", "Si 4.43 7.70 11.06", "Si 4.45 1.53 11.06", "Si 7.10 3.06 11.06", "Si 9.75 1.53 11.06", "Si -0.89 4.61 11.05", "Si 1.78 0.00 11.05", "Si 4.44 4.61 11.05", "Si 1.78 3.07 11.04", "Si 7.10 6.15 11.04", "C -0.88 7.69 9.17", "C 1.78 6.16 9.17", "C 4.44 1.53 9.17", "C 4.43 7.69 9.17", "C 7.10 3.07 9.17", "C 9.76 1.54 9.17", "C -0.89 4.62 9.15", "C 1.77 0.00 9.15", "C 4.44 4.61 9.15", "C 1.78 3.07 9.15", "C 7.10 6.15 9.15", "C 1.78 9.22 9.02", "Si 0.00 6.15 8.53", "Si 10.65 0.00 8.53", "Si 5.33 3.07 8.53", "Si -2.66 4.61 8.53", "Si -2.66 7.69 8.53", "Si 0.00 3.08 8.53", "Si 2.66 1.54 8.53", "Si 2.66 4.61 8.53", "Si 5.32 6.15 8.53", "Si 5.31 0.00 8.50", "Si 8.00 1.55 8.50", "Si 2.67 7.67 8.50"]}, "beyond_DFT": {"method": "The RPA is exact exchange and the random-phase approximation's correlation on PBEsol's orbitals, in our DFT code, as single points without spin on the r²SCAN+rVV10 structures, and rSE adds renormalised single excitations. The slabs have one shifted k-point, or 2×2 where that needed a large correction, and 10 Å or more of vacuum, and the response a cutoff of 200 eV, with our DFT code's own corrections for the mesh and that cutoff. A 2×2 mesh moved three such energies by at most 2%, and six with large corrections by 1 to 22% (about 0.02 eV at most). 400 eV moved three on Si(100) by about 1%. These values haven't been checked against measurements.", "k_mesh": "1×1", "reaction": "HF(g) → HF(surface, split or whole)", "mean_from_the_starting_surface_eV": {"RPA": -0.72, "RPA+rSE": -0.93}}, "run_times": ["r²SCAN+rVV10 relaxation of the starting surface in our DFT code, with other functionals' single points (120 atoms): 1,054 s on 16 vCPUs (Intel Xeon).", "r²SCAN+rVV10 relaxations of a gas in our DFT code, with other functionals' single points, 3 runs (1 to 2 atoms): 470 to 1,851 s each on 8 vCPUs (AMD EPYC).", "relaxations with the treatment undone, on the learned potential PET-MAD-S (1.6): 33 s on 16 vCPUs (Intel Xeon 6975P-C).", "r²SCAN+rVV10 relaxations of the surfaces that products leave behind, in our DFT code, with other functionals' single points, 2 runs (119 to 120 atoms): 1,773 to 2,658 s each on 16 vCPUs (AMD EPYC, Intel Xeon).", "HSE06 single points in our DFT code, from r²SCAN+rVV10's states, 2 runs (120 to 122 atoms): 54 to 56 s each on one H100.", "basin hopping on the learned potentials PET-MAD-XS and PET-MAD-S (1.6), 2 runs (122 atoms): 1,569 to 1,731 s each on 16 vCPUs (AMD EPYC, Intel Xeon).", "r²SCAN+rVV10 relaxations of a coverage's candidates in our DFT code, with other functionals' single points (122 atoms): 565 s on 16 vCPUs (Intel Xeon).", "relaxations with a learned potential, and not DFT (122 atoms): 1 s on one shared H100.", "a look for atoms to remove, on the learned potential PET-MAD-S (1.6): 37 s on 16 vCPUs (Intel Xeon).", "the RPA on PBEsol's orbitals, in our DFT code, 2 runs (120 to 122 atoms): 32 to 33 s each on one H100.", "the RPA on PBEsol's orbitals, in our DFT code (2 atoms): 10 s on one H200."]}